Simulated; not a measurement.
{"formula": "CaMnO3", "space_group": "Cmcm", "property": "relaxed structure and formation energy", "method": {"name": "r²SCAN+U (U = 1.7 eV on Mn)", "program": "dft", "known_error": "On oxides and halides with a U in our tests, it missed measured formation enthalpies by 0.03 eV per atom and volumes by 1% on average. Its competing phases and elements may have used any of our builds. Put on one zero, their energies agreed within 0.13 meV per atom in nine of ten, but about one magnetic run in fifty ended in another state."}, "notes": ["A learned potential took the relaxation's first steps, and DFT finished it. No distortion of lower symmetry was looked for, except any that an order of spins or orbitals brings, so the crystal may be unstable against one.", "The hull is built from a list of measured and predicted phases of these elements, in the same method. Most of those were relaxed by a learned potential and then loosely by DFT, which in a few left the potential's cell as it was.", "The energies of the metals with a U, and of O₂, F₂ and Cl₂, each have a shift that is fitted to measured formation enthalpies.", "A label such as O1 counts that element's sites, in the structure's order.", "The formation energy is relative to fcc Ca, Mn's fitted energy and O₂'s fitted energy.", "In our tests on oxides, the gap in r²SCAN with a U missed measured ones by 0.5 eV on average, and was about as often too wide as too narrow.", "r²SCAN+U can choose the wrong magnetic order, or give one to a crystal that really has none."], "values": {"formation_energy_eV_per_atom": -2.511, "energy_above_hull_meV_per_atom": 44, "band_gap_eV": 1.49, "gap_is_direct": false, "least_direct_gap_eV": 1.52, "density_g_per_cm3": 4.6, "volume_Å3_per_atom": 10.32, "magnetic_order": "ferromagnetic", "kind_of_order_is_decided_in_this_method": true, "net_moment_μB_per_formula_unit": 3.0, "dimensions_of_bonding": 3, "is_polar": false, "nearest_neighbours_Å": {"Mn–O": 1.9, "Ca–O": 2.29}, "neighbours": {"Ca": "8 O (2 at 2.29, 2 at 2.43 and 4 at 2.44 Å) [1 more O at 3.15 Å]", "Mn": "6 O (2 at 1.90 and 4 at 1.94 Å) [MnO₆ octahedron, angles 82 to 98°]", "O1": "2 Mn at 1.90 Å (141° apart) and 2 Ca at 2.29 Å", "O2": "2 Mn at 1.94 Å (98° apart) and 3 Ca (1 at 2.43 and 2 at 2.44 Å)"}, "shortest_distances_of_other_pairs_Å": {"Ca–Ca": 2.94, "Mn–Mn": 2.94, "Ca–Mn": 3.09}, "lowest_mixture_of_other_formulas": [{"formula": "Ca2Mn3O8", "space_group": "C2/m", "share_of_atoms": 0.65, "formation_energy_eV_per_atom": -2.432, "structure_is_from": "the Materials Project"}, {"formula": "Ca2MnO4", "space_group": "I4_1/acd", "share_of_atoms": 0.35, "formation_energy_eV_per_atom": -2.784, "structure_is_from": "the Materials Project"}], "energy_above_that_mixture_meV_per_atom": 44}, "measured": ["Measured on CaMnO3 (Pnma): band gap 1.55 eV (onset of optical conductivity).", "Measured on CaMnO3 (Pnma): formation enthalpy -1238 kJ/mol (powder).", "Measured on CaMnO3 (Pnma): optical gap 1.55 eV (at room temperature, from the onset of optical conductivity)."], "structure": {"cell": {"a": 2.936, "b": 9.818, "c": 7.163}, "sites": [["Ca", "4c", 0, 0.2568, 0.25], ["Mn", "4a", 0, 0, 0], ["O", "4c", 0, 0.9361, 0.25], ["O", "8f", 0, 0.3755, 0.548]], "relaxed_in": "r²SCAN+U (U = 1.7 eV on Mn)", "before_relaxation": {"source": "a calculated one from the Open Quantum Materials Database", "space_group": "Cmcm", "cell": {"a": 2.957, "b": 9.771, "c": 7.193}, "sites": [["Ca", "4c", 0, 0.2564, 0.25], ["Mn", "4a", 0, 0, 0], ["O", "4c", 0, 0.9343, 0.25], ["O", "8f", 0, 0.3735, 0.5487]]}}, "notes_on_the_results": {"notes": ["Through its 8 O, Ca shares faces with 2 Ca, edges with 4 Ca and 6 Mn, and corners with 4 Mn. Through its 6 O, Mn shares edges with 6 Ca and 2 Mn, and corners with 4 Ca and 2 Mn (Mn–O–Mn 141°).", "Another structure of this formula, one from the Materials Project in space group Pnma, lies 32 meV per atom below the crystal. That structure has a formation energy of −2.542 eV per atom and 10.4 Å³ per atom, and is listed with 20 atoms in its primitive cell. On its own mesh of k-points, that structure's gap is 1.5 eV in r²SCAN+U (a full calculation may find another magnetic order, and a gap that differs by about 1 eV). The Materials Project or the COD lists a sample in that space group.", "Occupations of the d shells' natural orbitals, out of 1 for each spin, with U = 1.7 eV on Mn: Mn, majority 0.99 × 3, 0.50, 0.49 and minority 0.32, 0.31, 0.15, 0.13, 0.10.", "The band gap is indirect, from a point near k = (0, 0.58, 0) to the zone-boundary point k = (0.5, 0.5, 0). Both edges of the gap belong to the majority spin. The least direct gap within one spin lies at the zone-boundary point k = (0, 1, 0). Here k is in the reciprocal axes of the conventional cell."]}, "run_times": {"relaxation_and_ground_state": ["The learned potential PET-OMat, first guess at the structure, which DFT may not use (10 atoms): 12 s on 4 vCPUs (AMD EPYC).", "r²SCAN+U single point, 15 runs: from 6 s (10 atoms, 96 k-points, spin-polarised) to 34 s (10 atoms, 432 k-points, spin-polarised) on 4 vCPUs, summing to 4.1 min.", "r²SCAN+U single point, 3 runs (spin-polarised): from 12 s (10 atoms, 432 k-points) to 24 s (20 atoms, 216 k-points) on 16 vCPUs (Intel Xeon), summing to 55 s.", "r²SCAN+U relaxation (10 atoms, 96 k-points, spin-polarised, 6 steps): 9 s on 4 vCPUs (AMD EPYC).", "r²SCAN+U relaxation, 2 runs (spin-polarised): 7 s (10 atoms, 96 k-points, 5 steps) and 13 s (20 atoms, 48 k-points, 4 steps) on 16 vCPUs (Intel Xeon).", "r²SCAN+U single point with band energies (10 atoms, 432 k-points, bands at 133 k-points, spin-polarised): 23 s on 16 vCPUs (Intel Xeon).", "r²SCAN+U single point with band energies (10 atoms, 432 k-points, bands at 18 k-points, spin-polarised): 32 s on 4 vCPUs (Intel Xeon).", "Together these used 46 vCPU-minutes."]}}